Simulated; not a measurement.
{"formula": "MnF3", "space_group": "P-1", "property": "effective masses", "method": {"name": "r²SCAN+U without spin–orbit coupling or phonons, as the bare bands' conductivity masses, averaged over each edge's carriers at 300 K", "program": "The DFT code and BoltzTraP2 26.3.1", "known_error": "We have no test on magnets, whose masses depend strongly on the functional and the U."}, "notes": ["A carrier's mass is the harmonic mean over directions.", "The distance to the next band is the least at one k-point, among the states within 0.1 eV of the edge.", "A density-of-states mass is that of one band with both spins which would hold as many carriers.", "The moments are held in their order, which a real crystal may have lost at 300 K. Another order, even of nearly the same energy, can halve or double a heavy mass.", "These masses can depend strongly on the U, and with the same U two codes differed by a quarter in one of our tests. Real carriers in such a crystal may hop as small polarons, which are left out.", "Coordinates of k are in the reciprocal axes of the conventional cell.", "The remaining notes are on the crystal's structure and ground state.", "In our tests on five chlorides and bromides, the gap in r²SCAN with a U was up to 1.5 eV too narrow. We have tested no fluoride, whose gap may be several eV too narrow.", "r²SCAN+U can choose the wrong magnetic order, or give one to a crystal that really has none.", "With a U, an order of the d orbitals can distort a crystal far more than it really does."], "caution": "Some of these results are doubtful; see the notes after them.", "structure": {"cell": {"a": 5.145, "b": 5.341, "c": 7.57, "alpha": 89.69, "beta": 87.96, "gamma": 89.31}, "sites": [["Mn", "1a", 0, 0, 0], ["Mn", "1b", 0, 0, 0.5], ["Mn", "1e", 0.5, 0.5, 0], ["Mn", "1h", 0.5, 0.5, 0.5], ["F", "2i", 0.0953, 0.0168, 0.2665], ["F", "2i", 0.1845, 0.2884, 0.9551], ["F", "2i", 0.2059, 0.3135, 0.5476], ["F", "2i", 0.3017, 0.807, 0.9495], ["F", "2i", 0.309, 0.7956, 0.5465], ["F", "2i", 0.4047, 0.5213, 0.2332]], "relaxed_in": "r²SCAN+U (U = 1.7 eV on Mn)", "starting_structure": "a calculated one from the Materials Project"}, "values": {"electron_mass_mₑ": 1.3, "electron_masses_by_direction_mₑ": {"at 6° from [1−10]": 0.89, "at 9° from [110]": 1.4, "at 5° from the normal to the ab plane": 2.0}, "electron_density_of_states_mass_mₑ": 1.3, "effective_density_of_conduction_states_at_300_K_per_cm3": 3.8e+19, "conduction_bottom_at": "near k = (0.5, 0.5, 0.36)", "distance_to_the_next_conduction_band_of_its_spin_eV": 0.01, "distance_to_the_conduction_bottom_of_the_other_spin_eV": 2.76, "hole_mass_mₑ": 1.4, "hole_masses_by_direction_mₑ": {"at 2° from c": 0.8, "at 4° from [1−10]": 1.8, "at 2° from [110]": 3.1}, "hole_density_of_states_mass_mₑ": 1.8, "effective_density_of_valence_states_at_300_K_per_cm3": 6e+19, "valence_top_at": "near k = (0.5, 0.5, 0.36)", "distance_to_the_next_valence_band_of_its_spin_eV": 0.0, "distance_to_the_valence_top_of_the_other_spin_eV": 2.6}, "ground_state": {"method": "r²SCAN+U", "program": "dft", "energy_above_hull_meV_per_atom": 0, "magnetic_order": "ferromagnetic"}, "notes_on_the_results": {"notes": ["The gap of these bands, 0.61 eV, is well under HSE06's, 2.28, but HSE06 can overstate the gaps of such compounds, so either may be the nearer.", "A check of the slopes at some points suggests that the interpolation makes the holes about 8% too light.", "The remaining notes are on the crystal's structure and ground state.", "The crystal's relaxation moved far from the starting structure.", "The crystal's relaxation began in space group P2_1/m with 16 atoms in the primitive cell, and didn't keep that symmetry.", "The gap depends on the magnetic order: on the k-points of the final runs in r²SCAN+U, an order with opposed spins at +13.8 meV per Mn has a gap about 1.0 eV wider than the given order's."]}, "run_times": {"this_property": ["r²SCAN+U single point with band energies, 6 runs (16 atoms, 192 k-points, spin-polarised): from 18 s (bands at 2 k-points) to 39 s (bands at 320 k-points) on 16 vCPUs, summing to 3.2 min.", "BoltzTraP2, band interpolation and Boltzmann transport (16 atoms, 4 bands, 617 irreducible k-points): 8 s on 4 vCPUs (AMD EPYC).", "Together these used 51 vCPU-minutes."]}}